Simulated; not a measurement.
{"formula": "Ga2SbAs", "space_group": "I-42d", "property": "doping limits", "method": {"name": "r²SCAN+rVV10 supercells of the charged native defects, at one k-point, corrected for their size, and set against HSE06's band edges", "program": "VASP 6.6.1, with our DFT code for the band edges and the permittivity, and pydefect 0.10.1 for the correction", "known_error": "Where two crystals' limits differed by 0.75 eV or more, the one with the lower value had reached the higher measured carrier density in 26 of 26 p-type pairs, mostly against three oxides, and 36 of 47 n-type ones, and in wide gaps the limits can be too hopeful by 0.7 eV or more."}, "notes": ["The limits are from vacancies of Ga, Sb and As; interstitial Ga, Sb and As; the antisites As on Ga, Sb on Ga, Ga on As and Ga on Sb. Net charges are in brackets, with any spin. With its electrons paired, each is taken at its usual charges, or, if it has none, at growing charges of both signs, up to one that is too great for it, and beyond 4 only as far as its ions' full charges lead. Unpaired electrons are tried where one of those states has a level for them. A listed state needn't be the defect's stable one anywhere in the gap, and at a high charge may include carriers that the host traps beside it. The supercell has 48 atoms, and its images lie 11.0 Å apart. There, at one mean-value k-point, away from Γ, VASP relaxed 79 defect structures with PBEsol, and then, with r²SCAN+rVV10, each defect's best at each charge that it held. A relaxation stops, often at its first step in the second functional, once it is predicted to gain under 4 meV more in the first or 8 meV in the second, and that gain is counted. One that runs out of steps may have up to 50 meV left. The size correction (after Kumagai and Oba) uses a static permittivity of 15.0 to 15.2 by axis.", "A limit is the Fermi level at which the first of these native defects costs nothing, and says nothing of whether a dopant dissolves or is shallow.", "The remaining notes are on the crystal's structure and ground state.", "Without spin–orbit coupling, a narrow gap in r²SCAN+rVV10 of a compound of Sb, Te, Hg or Tl can be too wide as well as too narrow.", "With spin–orbit coupling a gap in r²SCAN+rVV10 is usually too narrow, so it needn't be nearer the real one than the gap without."], "caution": "Some of these results are doubtful; see the notes after them.", "values": {"host_band_gap_eV": 1.07, "p_type_limit_above_valence_band_eV": -0.88, "n_type_limit_below_conduction_band_eV": -0.2, "growth_for_these_limits": "the best for each doping"}, "structure": {"cell": {"a": 5.88, "c": 11.717}, "sites": [["Ga", "8d", 0.2749, 0.25, 0.125], ["Sb", "4a", 0, 0, 0], ["As", "4b", 0, 0, 0.5]], "relaxed_in": "r²SCAN+rVV10", "starting_structure": "a calculated one from the Alexandria database"}, "ground_state": {"method": "r²SCAN+rVV10", "program": "our DFT code", "energy_above_hull_meV_per_atom": 17, "magnetic_order": "none"}, "notes_on_the_results": {"notes": ["Aligned by the mean electrostatic potential, HSE06's valence-band top lies 0.14 eV below r²SCAN+rVV10's, and its conduction-band bottom 0.25 eV above r²SCAN+rVV10's, whose gap is 0.68 eV with the supercell's settings. These values leave out spin–orbit coupling, which narrows the ground state's gap by 0.15 eV. The chemical potentials are bounded by the crystal's competing phases, calculated in our DFT code with r²SCAN+rVV10 at 0 K. Any lower form of its own formula is ignored. These energies put the crystal 17 meV per atom above its competing phases of other formulas, which is within the functional's error, so it is taken as level with them, which narrows the chemical potentials' range or fixes them.", "p-type limit: −0.88 eV, counted from the valence-band top into the gap, and so inside the band. Only with the Fermi level there would Sb on Ga (2+) cost nothing. This is with chemical potentials, counted from the elements at 0 K, of 0.00 eV for Ga, −0.41 eV for Sb and −0.88 eV for As, in equilibrium with elemental Ga, solid GaAs from the Materials Project and solid GaSb from the Materials Project.", "In that growth, with the Fermi level at the valence-band top, the formation energies, in the order in which the donors would pin it, are 1.75 eV for Sb on Ga (2+), 2.79 eV for interstitial Ga (3+), 2.88 eV for the Sb vacancy (3+), 2.27 eV for interstitial Ga (2+, spin 1/2), 2.29 eV for As on Ga (2+), 4.05 eV for interstitial Sb (3+), 4.19 eV for interstitial As (3+), 2.92 eV for the Sb vacancy (2+, spin 1/2), 1.64 eV for interstitial Ga (+), 3.81 eV for interstitial As (2+, spin 1/2), 2.11 eV for Sb on Ga (+, spin 1/2), 4.25 eV for interstitial Sb (2+, spin 1/2), 2.38 eV for the Sb vacancy (+), 2.40 eV for As on Ga (+, spin 1/2), 2.51 eV for the As vacancy (+), 3.22 eV for interstitial As (+) and 3.80 eV for interstitial Sb (+). Where a defect costs more at a greater charge, by these energies it never takes that charge with the Fermi level in the gap. Sb on Ga (2+) has 2 As at 2.63 Å and 2 Sb at 2.81 Å, where Ga had 2 As at 2.46 Å and 2 Sb at 2.63 Å.", "n-type limit: −0.20 eV, counted from the conduction-band bottom into the gap, and so inside the band. Only with the Fermi level there would the Ga vacancy (3−) and Ga on Sb (2−) cost nothing. By HSE06's edges that is too near the edge to tell whether n-type doping is hindered. This is with chemical potentials, counted from the elements at 0 K, of −0.34 eV for Ga, −0.08 eV for Sb and −0.55 eV for As, in equilibrium with solid GaAs from the Materials Project and solid GaSb from the Materials Project.", "In that growth, with the Fermi level at the conduction-band bottom, the formation energies, in the order in which the acceptors would pin it, are 0.59 eV for the Ga vacancy (3−), 0.40 eV for Ga on Sb (2−), 0.59 eV for Ga on As (2−), 1.29 eV for the Sb vacancy (3−), 1.05 eV for the Ga vacancy (2−, spin 1/2), 2.15 eV for the Sb vacancy (4−, spin 1/2), 2.41 eV for the As vacancy (4−, spin 1/2), 1.89 eV for the As vacancy (3−), 1.87 eV for the As vacancy (2−, spin 1/2), 1.88 eV for the Sb vacancy (2−, spin 1/2), 1.11 eV for Ga on As (−, spin 1/2), 1.12 eV for Ga on Sb (−, spin 1/2), 4.46 eV for interstitial Sb (3−), 5.10 eV for interstitial As (3−), 1.85 eV for the As vacancy (−), 4.07 eV for interstitial Sb (2−, spin 1/2), 2.50 eV for the Sb vacancy (−), 2.85 eV for interstitial As (−) and 3.47 eV for interstitial Sb (−). Where a defect costs more at a greater charge, by these energies it never takes that charge with the Fermi level in the gap. Around the Ga vacancy (3−), its 2 nearest As (at first 2.46 Å away) move about 0.2 Å inwards, and its 2 nearest Sb (at first 2.63 Å away) move about 0.35 Å inwards.", "The As vacancy (3+) and the As vacancy (2+) are left out, since each doesn't hold that charge here, and takes electrons from the valence band or from distant atoms. Interstitial As (2−) is left out, since it doesn't hold that charge here, and gives electrons to the conduction band or to distant atoms. Whether a defect holds a charge was tested only in PBEsol or r²SCAN, so a state that is left out might be held with the Fermi level between r²SCAN's band edge and HSE06's. Both limits lie beyond r²SCAN's own band edges, so such a state could pin the Fermi level sooner. A hole or an electron in a wide orbital that is made of a band's own states is taken to move with that band's edge from r²SCAN to HSE06. The formation energies above include that change, which is 0.29 eV for the As vacancy (+), 0.14 eV for the Sb vacancy (2+, spin 1/2), 0.29 eV for interstitial Ga (3+), 0.14 eV for interstitial Ga (2+, spin 1/2), 0.14 eV for the Sb vacancy (2−, spin 1/2), 0.14 eV for the Ga vacancy (2−, spin 1/2), 0.14 eV for Ga on As (−, spin 1/2) and 0.14 eV for Ga on Sb (−, spin 1/2). Far inside a band, a charge state that wasn't calculated can form first. So may one that the defect doesn't hold at the band's edge. Such a limit can therefore be too hopeful, by up to about 1 eV."]}, "run_times": {"this_property": ["Our DFT code, r²SCAN single point, 2 runs (8 atoms): 12 s (200 k-points) and 13 s (75 k-points) on 4 vCPUs.", "Our DFT code, r²SCAN single point with band energies, 3 runs (8 atoms): from 8 s (5×5×5 k-mesh, bands at 4 k-points) to 15 s (147 k-points, bands at 3 k-points) on 4 vCPUs (Intel Xeon), summing to 37 s.", "Our DFT code, HSE06 single point with band energies (8 atoms, 75 k-points, bands at 2 k-points): 61 s on 16 vCPUs (AMD EPYC).", "Our DFT code, r²SCAN DFPT Γ-point phonons, permittivity and Born charges with their ground state (8 atoms, 200 k-points, further k-points of its own for the field's response): 78 s on 16 vCPUs (AMD EPYC).", "pydefect, finite-size charge corrections, 115 runs: 1 to 4 s each on 4 vCPUs, summing to 4.8 min.", "Its runs, timed or not, include those on the perfect crystal, and any on an element, but not those behind its hull of competing phases."]}}